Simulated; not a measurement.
{"material": "amorphous SiO₂/largely crystalline HfO₂ with an oxide layer of 75% Zr and 25% B", "family": "dipole layers between amorphous silica and largely crystalline hafnia", "design": {"dopant": "B", "codopant": "Zr", "share": 75}, "added_cations_1e14_per_cm2": {"B": 1.81, "Zr": 5.44}, "method": "Learned potentials made this structure. NEP89 quenched the two films, and PET-MAD relaxed them, and then, with every mass set to 25 u, melted the middle of the stack at 5000 K, held it at 3200 K for 4.5 ps, cooled it to 1400 K in 9 ps and then to 100 K, and relaxed it. r²SCAN at 500 eV (PAW, Γ point, dipole correction) then relaxed it for up to 12 steps, towards 0.12 eV/Å. Atoms tagged 0 stayed where the potentials put them, and those tagged 2 moved as one body. The undoped stacks' and crystalline oxides' values were calculated beforehand in the DFT code, with the same PAW files. A threshold shift is the vacuum step of a blank, which is the same stack with a layer of HfO₂, less this stack's.", "check_against_measurements": "This method missed its check: for six elements, differences between mean shifts were 0.32 V off, where 0.25 was allowed and predicting no change gives 0.44. That supports a large change's direction, and not its size. The other quantities are unchecked. No measured shift was compared for B. No measured shift was compared for Zr.", "limits": "There is no silicon channel, gate metal or fixed charge, and the layer was put at the interface by hand. The potentials have no explicit long-range electrostatics. PET-MAD's energies favour large dipoles more than r²SCAN's do, so it probably exaggerates differences between layers. The slab's free faces can set its gap. The melt's height is fixed by an assumed volume for each oxide, which the added thickness mostly repeats.", "note": "This is one small glass. Its step scatters from glass to glass by 0.6 to 1.2 V, depending on the layer, so only the mean of many is a prediction. A state's shares are as the DFT code divides it among the atoms, and another division would give other shares.", "zero_of_the_shifts": "The blank only adds HfO₂ to HfO₂, which should shift nothing, yet its vacuum step lies 0.26 ± 0.05 V from that of the stack with no layer, for an unknown cause. So the zero of these shifts is unsure by about that much, and those from the blank were mostly more negative than the measured ones. This layer's mean shift is negative from the blank and positive from the stack with no layer, so the calculation doesn't show which way it moves a threshold.", "threshold_shift_of_all_cells_V": {"mean": -0.106, "standard_error": 0.074, "cells": 128, "mean_from_the_stack_with_no_layer": 0.158}, "r2SCAN": {"vacuum_step_hafnia_less_silica_eV": -2.257, "slab_gap_eV": 3.874, "highest_filled_state_shares": {"O": 0.95, "Si": 0.0, "Hf": 0.01, "Zr": 0.03, "B": 0.01}, "lowest_empty_state_shares": {"O": 0.41, "Si": 0.0, "Hf": 0.58, "Zr": 0.01, "B": 0.0}, "threshold_shift_V": 0.967, "largest_force_left_eV_per_angstrom": 0.086, "dopants": {"B": {"effective_coordination_number": 2.9, "oxygen_bond_angstrom": 1.377, "share_of_its_oxygens_on_Si": 0.0, "share_of_its_oxygens_on_Hf": 0.33}, "Zr": {"effective_coordination_number": 4.84, "oxygen_bond_angstrom": 2.078, "share_of_its_oxygens_on_Si": 0.09, "share_of_its_oxygens_on_Hf": 0.45}}, "Si_O_Si_bridges": 47, "oxygens_on_one_Si": 2, "O_O_bonds": 0}, "structure_from_the_learned_potentials": {"cell_angstrom": [10.5, 10.5, 29.0], "elements": "O Si O Si O O O Si Si Si Si O O O O O O O Si O O O O O O O O Si Si O O O Si Si Si Si O O O O O Si O Si Si O O Si O O O Si Si Si O O Si O O O O O O O O O O Si Si O O Si O O O Hf Hf O O O O Hf Hf O O Hf O O O Hf Hf O Hf O O O O O O Hf Hf Hf O Hf Hf O O O O O O O O O Hf Hf Hf O O O O Hf Hf O O O Hf O O Hf O Hf Hf O Hf O O O O Hf O O O O Zr O Zr O O B B Zr O O O O Zr O Zr O O O O Zr O O O", "tags": "00011100100010000111001100100010110000110000111000011111110011111011111012211122112222122111112111222211121111111112222122222211112121212212222211111111111111111111111", "positions_angstrom": [[5.39, 8.342, 5.729], [2.246, 3.444, 5.813], [2.34, 6.485, 7.797], [2.557, 9.096, 11.311], [9.125, 5.22, 10.576], [6.299, 9.425, 12.498], [1.194, 2.421, 5.096], [0.856, 8.887, 6.312], [8.9, 4.094, 9.441], [4.861, 2.137, 6.428], [2.404, 6.354, 6.168], [0.125, 1.775, 7.421], [9.806, 9.156, 10.085], [1.341, 10.381, 5.874], [5.27, 7.155, 8.045], [6.27, 3.005, 6.44], [5.158, 4.375, 8.288], [3.208, 3.884, 9.77], [1.808, 1.462, 11.207], [5.799, 6.782, 12.317], [3.773, 2.955, 5.521], [7.704, 4.504, 8.324], [9.667, 4.688, 16.35], [3.873, 5.043, 12.03], [3.962, 6.274, 5.8], [1.108, 8.76, 7.909], [2.49, 8.125, 9.997], [6.443, 4.4, 7.293], [5.823, 9.786, 6.343], [7.312, 9.922, 5.754], [7.54, 10.378, 10.297], [1.628, 7.661, 5.573], [5.339, 5.251, 12.707], [6.8, 2.784, 11.259], [0.986, 2.712, 8.401], [5.941, 8.342, 8.9], [6.418, 5.698, 6.3], [5.719, 9.681, 7.972], [2.824, 0.177, 11.044], [1.097, 9.055, 12.015], [4.353, 1.982, 7.979], [0.433, 1.247, 5.917], [5.031, 0.62, 5.87], [8.786, 10.09, 6.307], [10.042, 8.799, 11.663], [5.27, 8.451, 10.325], [3.729, 8.547, 12.333], [1.553, 7.498, 8.811], [9.752, 8.802, 6.044], [9.444, 0.815, 5.455], [1.853, 4.984, 5.478], [2.69, 4.259, 11.276], [10.489, 6.025, 10.881], [5.298, 8.27, 11.931], [0.624, 1.129, 12.247], [2.497, 2.78, 11.903], [7.479, 10.402, 11.922], [5.502, 2.566, 10.283], [0.121, 3.906, 9.048], [8.699, 10.322, 7.922], [7.565, 8.153, 9.0], [7.934, 2.664, 15.298], [6.405, 4.113, 12.152], [0.342, 6.707, 9.46], [1.428, 1.793, 9.657], [2.088, 3.343, 7.412], [1.312, 5.164, 11.35], [8.448, 9.502, 9.282], [4.52, 3.158, 9.124], [8.14, 2.927, 10.305], [7.118, 1.471, 12.209], [5.295, 6.881, 6.443], [4.389, 7.519, 15.852], [7.773, 0.58, 23.9], [7.445, 9.33, 22.087], [4.68, 5.86, 19.765], [7.291, 0.564, 18.606], [5.173, 5.222, 14.304], [10.214, 0.585, 23.849], [4.916, 9.336, 21.891], [8.773, 7.558, 19.975], [2.246, 4.104, 18.186], [1.083, 4.08, 22.376], [2.522, 4.079, 23.902], [4.964, 7.584, 23.849], [8.919, 5.83, 23.476], [8.542, 2.292, 18.049], [7.773, 4.08, 23.904], [2.196, 2.33, 22.088], [9.971, 2.408, 19.731], [7.32, 7.657, 18.597], [3.288, 2.167, 18.102], [7.232, 4.046, 18.423], [6.069, 0.574, 20.24], [2.523, 0.579, 23.902], [8.767, 4.113, 19.829], [1.953, 0.351, 16.547], [0.772, 0.65, 20.165], [7.445, 2.331, 22.089], [3.668, 5.829, 23.477], [3.668, 9.328, 23.476], [6.333, 4.081, 22.377], [0.783, 7.587, 20.228], [10.006, 5.774, 19.788], [9.839, 9.351, 19.816], [2.195, 9.33, 22.087], [3.539, 4.078, 19.778], [6.1, 7.547, 20.23], [0.89, 5.755, 18.334], [0.784, 4.041, 20.244], [1.808, 7.903, 16.624], [6.063, 4.142, 20.14], [8.519, 9.354, 18.117], [1.238, 9.239, 14.662], [4.635, 2.295, 19.762], [1.082, 0.58, 22.376], [8.919, 2.33, 23.477], [10.214, 4.085, 23.846], [10.168, 2.337, 21.892], [8.562, 5.922, 18.016], [7.774, 7.58, 23.901], [1.083, 7.58, 22.374], [8.918, 9.33, 23.476], [2.523, 7.578, 23.9], [10.167, 9.339, 21.89], [10.167, 5.839, 21.89], [4.645, 9.321, 19.79], [9.537, 7.182, 16.265], [8.746, 0.622, 19.99], [2.08, 7.524, 18.574], [2.195, 5.828, 22.087], [2.076, 0.531, 18.522], [6.333, 7.58, 22.376], [3.551, 0.568, 20.031], [6.332, 0.579, 22.375], [0.634, 9.333, 18.303], [7.446, 5.829, 22.09], [10.214, 7.585, 23.847], [3.565, 7.558, 20.073], [3.668, 2.329, 23.478], [4.918, 2.336, 21.893], [4.963, 4.084, 23.849], [4.964, 0.582, 23.848], [4.917, 5.839, 21.892], [3.238, 9.226, 15.778], [0.824, 2.584, 15.015], [1.006, 0.76, 14.209], [0.688, 2.515, 18.063], [3.299, 4.077, 16.417], [6.686, 3.11, 15.578], [9.334, 5.924, 16.764], [3.796, 1.819, 15.818], [6.059, 2.272, 18.327], [6.549, 4.229, 16.456], [6.002, 5.979, 18.152], [3.408, 5.966, 18.097], [4.726, 5.592, 16.199], [8.907, 9.705, 12.458], [0.063, 9.0, 16.257], [9.895, 0.412, 15.694], [3.035, 0.747, 14.291], [5.538, 2.51, 15.183], [4.59, 0.117, 16.341], [9.743, 2.599, 16.164], [9.956, 7.183, 11.904], [3.238, 9.285, 18.264], [6.08, 9.318, 18.354]]}, "structure_after_r2SCAN": {"cell_angstrom": [10.5, 10.5, 29.0], "elements": "O Si O Si O O O Si Si Si Si O O O O O O O Si O O O O O O O O Si Si O O O Si Si Si Si O O O O O Si O Si Si O O Si O O O Si Si Si O O Si O O O O O O O O O O Si Si O O Si O O O Hf Hf O O O O Hf Hf O O Hf O O O Hf Hf O Hf O O O O O O Hf Hf Hf O Hf Hf O O O O O O O O O Hf Hf Hf O O O O Hf Hf O O O Hf O O Hf O Hf Hf O Hf O O O O Hf O O O O Zr O Zr O O B B Zr O O O O Zr O Zr O O O O Zr O O O", "tags": "00011100100010000111001100100010110000110000111000011111110011111011111012211122112222122111112111222211121111111112222122222211112121212212222211111111111111111111111", "positions_angstrom": [[5.39, 8.342, 5.729], [2.246, 3.444, 5.813], [2.34, 6.485, 7.797], [2.556, 9.093, 11.302], [9.124, 5.213, 10.571], [6.3, 9.413, 12.495], [1.194, 2.421, 5.096], [0.856, 8.887, 6.312], [8.906, 4.09, 9.433], [4.861, 2.137, 6.428], [2.404, 6.354, 6.168], [0.125, 1.775, 7.421], [9.805, 9.148, 10.079], [1.341, 10.381, 5.874], [5.27, 7.155, 8.045], [6.27, 3.005, 6.44], [5.158, 4.375, 8.288], [3.207, 3.866, 9.761], [1.805, 1.455, 11.188], [5.793, 6.777, 12.283], [3.773, 2.955, 5.521], [7.704, 4.504, 8.324], [9.628, 4.613, 16.311], [3.876, 5.027, 12.003], [3.962, 6.274, 5.8], [1.108, 8.76, 7.909], [2.495, 8.118, 9.997], [6.443, 4.4, 7.293], [5.823, 9.786, 6.343], [7.312, 9.922, 5.754], [7.536, 10.367, 10.295], [1.628, 7.661, 5.573], [5.35, 5.239, 12.65], [6.813, 2.774, 11.233], [0.986, 2.712, 8.401], [5.941, 8.342, 8.9], [6.418, 5.698, 6.3], [5.719, 9.681, 7.972], [2.824, 0.172, 11.039], [1.097, 9.049, 12.005], [4.353, 1.982, 7.979], [0.433, 1.247, 5.917], [5.031, 0.62, 5.87], [8.786, 10.09, 6.307], [10.04, 8.789, 11.649], [5.26, 8.456, 10.32], [3.728, 8.548, 12.335], [1.553, 7.498, 8.811], [9.752, 8.802, 6.044], [9.444, 0.815, 5.455], [1.853, 4.984, 5.478], [2.684, 4.246, 11.261], [10.488, 6.016, 10.878], [5.294, 8.269, 11.916], [0.593, 1.116, 12.193], [2.478, 2.771, 11.896], [7.476, 10.394, 11.914], [5.509, 2.557, 10.272], [0.121, 3.906, 9.048], [8.699, 10.322, 7.922], [7.564, 8.149, 8.999], [7.895, 2.604, 15.244], [6.43, 4.121, 12.107], [0.342, 6.706, 9.461], [1.437, 1.786, 9.644], [2.088, 3.343, 7.412], [1.314, 5.158, 11.345], [8.447, 9.497, 9.276], [4.524, 3.151, 9.118], [8.158, 2.913, 10.294], [7.12, 1.466, 12.199], [5.295, 6.881, 6.443], [4.346, 7.456, 15.772], [7.722, 0.528, 23.82], [7.394, 9.278, 22.007], [4.645, 5.804, 19.684], [7.26, 0.503, 18.531], [5.186, 5.186, 14.249], [10.163, 0.533, 23.769], [4.865, 9.284, 21.811], [8.723, 7.503, 19.912], [2.22, 4.046, 18.082], [1.032, 4.028, 22.296], [2.471, 4.027, 23.822], [4.912, 7.533, 23.769], [8.868, 5.778, 23.396], [8.512, 2.228, 17.988], [7.722, 4.028, 23.824], [2.145, 2.278, 22.008], [9.936, 2.353, 19.65], [7.29, 7.599, 18.525], [3.264, 2.103, 18.015], [7.2, 3.982, 18.347], [6.028, 0.523, 20.16], [2.472, 0.527, 23.822], [8.722, 4.057, 19.751], [1.943, 0.291, 16.468], [0.728, 0.597, 20.084], [7.394, 2.279, 22.008], [3.616, 5.777, 23.397], [3.617, 9.276, 23.396], [6.282, 4.029, 22.297], [0.738, 7.536, 20.146], [9.968, 5.714, 19.709], [9.8, 9.294, 19.733], [2.144, 9.278, 22.007], [3.498, 4.017, 19.683], [6.06, 7.488, 20.151], [0.858, 5.697, 18.265], [0.73, 3.986, 20.176], [1.772, 7.862, 16.557], [6.021, 4.092, 20.059], [8.495, 9.29, 18.047], [1.182, 9.18, 14.602], [4.594, 2.236, 19.676], [1.031, 0.528, 22.296], [8.868, 2.279, 23.397], [10.163, 4.033, 23.766], [10.117, 2.285, 21.812], [8.536, 5.872, 17.956], [7.723, 7.528, 23.821], [1.032, 7.528, 22.294], [8.867, 9.278, 23.396], [2.472, 7.527, 23.82], [10.116, 9.287, 21.81], [10.115, 5.787, 21.81], [4.604, 9.265, 19.712], [9.499, 7.114, 16.201], [8.699, 0.564, 19.919], [2.05, 7.464, 18.502], [2.144, 5.777, 22.007], [2.042, 0.466, 18.442], [6.281, 7.528, 22.296], [3.507, 0.518, 19.961], [6.281, 0.528, 22.295], [0.6, 9.281, 18.23], [7.394, 5.777, 22.01], [10.163, 7.533, 23.766], [3.523, 7.496, 20.004], [3.617, 2.277, 23.398], [4.867, 2.284, 21.813], [4.912, 4.032, 23.768], [4.913, 0.53, 23.768], [4.865, 5.787, 21.812], [3.19, 9.145, 15.652], [0.772, 2.525, 14.95], [0.966, 0.712, 14.143], [0.657, 2.468, 17.985], [3.274, 4.016, 16.335], [6.647, 3.062, 15.507], [9.298, 5.858, 16.703], [3.775, 1.729, 15.739], [6.028, 2.212, 18.248], [6.515, 4.178, 16.387], [5.974, 5.924, 18.081], [3.373, 5.911, 18.017], [4.699, 5.535, 16.12], [8.906, 9.693, 12.453], [0.01, 8.932, 16.186], [9.864, 0.359, 15.67], [2.984, 0.71, 14.198], [5.497, 2.468, 15.111], [4.559, 0.013, 16.225], [9.704, 2.53, 16.107], [9.958, 7.178, 11.902], [3.2, 9.232, 18.212], [6.05, 9.264, 18.291]]}, "run_times": ["melt and quench of 2 cells with the learned potential PET-MAD, 64 runs (167 atoms): 2,121 to 6,222 s each on 4 vCPUs (AMD EPYC, Intel Xeon).", "r²SCAN relaxation, 128 runs (167 atoms): 126 to 1,137 s each on 16 vCPUs (AMD EPYC, Intel Xeon).", "HSE06 single point, 4 runs (167 atoms): 639 to 1,405 s each on 16 vCPUs (AMD EPYC, Intel Xeon)."]}